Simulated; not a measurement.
{"formula": "Y2SnF8", "space_group": "C2/m", "property": "Seebeck coefficient against doping and temperature", "of": {"carriers": "holes"}, "method": {"name": "Boltzmann equation at a constant relaxation time, on r²SCAN's bands with spin–orbit coupling", "program": "The DFT code and BoltzTraP2 26.3.1", "known_error": "In our only tests with gaps over 1 eV in r²SCAN, on three oxides and TiCoSb, whose gaps reach 2.2 eV, it fell short of all 14 measured coefficients, typically by a third."}, "notes": ["BoltzTraP2 interpolated the bands from 174 k-points that symmetry leaves distinct, and misses further points near the edges by about 1 meV.", "Each mass is that of one parabolic band with as many holes and the same conductivity or Seebeck coefficient.", "While one sign of carrier conducts, the coefficient depends on how the relaxation time changes with energy, and not on its length. The second set of values has scattering in proportion to the density of states, which in doped crystals missed measurements by more, nearly always falling short, and sometimes had the wrong sign.", "The highest power factor is sought among the dopings of 10¹⁷ to 10²¹ per cm³ that give the coefficient the carriers' own sign, and leave the Fermi level within 0.5 eV of the gap.", "Doping only moves the Fermi level in the static crystal's bands, which is crude at 10²¹ per cm³. Phonon drag and polarons are left out, and whether the crystal can be so doped or so heated isn't calculated.", "The remaining notes are on the crystal's structure and ground state.", "The gap of a halide in r²SCAN is typically 25 to 35% too narrow, by our tests."], "caution": "Some of these results are doubtful; see the notes after them.", "values": {"net_doping_per_cm3": [1e+18, 1e+19, 1e+20, 1e+21], "seebeck_coefficient_microvolt_per_K": {"300 K": [658, 460, 262, 79], "600 K": [720, 521, 323, 130], "900 K": [753, 554, 356, 159]}, "seebeck_coefficient_with_scattering_by_density_of_states_microvolt_per_K": {"300 K": [642, 444, 246, 56], "600 K": [700, 502, 304, 113], "900 K": [740, 541, 343, 151]}, "seebeck_coefficient_by_axis_microvolt_per_K": {"best conducting": {"300 K": [662, 464, 266, 86], "600 K": [729, 531, 333, 141], "900 K": [764, 565, 367, 170]}, "second": {"300 K": [647, 448, 249, 52], "600 K": [685, 487, 287, 76], "900 K": [703, 505, 305, 94]}, "third": {"300 K": [670, 472, 275, 102], "600 K": [757, 559, 362, 176], "900 K": [810, 612, 414, 222]}}, "conductivity_over_relaxation_time_1e18_per_ohm_m_s": {"300 K": [0.01, 0.1, 1.0, 9.0], "600 K": [0.0089, 0.089, 0.88, 7.8], "900 K": [0.0076, 0.076, 0.76, 6.8]}, "conductivity_over_relaxation_time_by_axis_1e18_per_ohm_m_s": {"best conducting": {"300 K": [0.023, 0.23, 2.3, 21], "600 K": [0.021, 0.21, 2.1, 19], "900 K": [0.019, 0.19, 1.9, 17]}, "second": {"300 K": [0.0083, 0.083, 0.81, 6.1], "600 K": [0.0059, 0.059, 0.58, 4.2], "900 K": [0.0042, 0.042, 0.41, 3.0]}, "third": {"300 K": [4.1e-05, 0.00041, 0.0041, 0.041], "600 K": [4.3e-05, 0.00043, 0.0043, 0.044], "900 K": [4.6e-05, 0.00046, 0.0046, 0.048]}}, "fermi_level_below_the_valence_band_top_eV": {"300 K": [-0.15, -0.09, -0.02, 0.08], "600 K": [-0.34, -0.22, -0.09, 0.06], "900 K": [-0.54, -0.36, -0.18, 0.03]}, "conductivity_mass_in_electron_masses": {"300 K": [2.7, 2.7, 2.7, 3.1], "600 K": [3.2, 3.2, 3.2, 3.6], "900 K": [3.7, 3.7, 3.7, 4.1]}, "seebeck_mass_in_electron_masses": {"300 K": [3.6, 3.6, 3.5, 2.7], "600 K": [2.9, 2.9, 2.8, 2.5], "900 K": [2.5, 2.5, 2.5, 2.2]}, "highest_power_factor_over_relaxation_time_1e10_W_per_m_K2_s": {"300 K": 8.6, "600 K": 14, "900 K": 18}, "doping_at_that_power_factor_per_cm3": {"300 K": 3e+20, "600 K": 5e+20, "900 K": 7e+20}, "seebeck_coefficient_at_that_power_factor_microvolt_per_K": {"300 K": 171, "600 K": 180, "900 K": 185}, "gap_of_these_bands_eV": 4.23}, "structure": {"cell": {"a": 14.723, "b": 3.677, "c": 5.62, "beta": 109.8}, "sites": [["Y", "4i", 0.3193, 0, 0.3124], ["Sn", "2a", 0, 0, 0], ["F", "4i", 0.1026, 0, 0.4666], ["F", "4i", 0.1841, 0, 0.9604], ["F", "4i", 0.2867, 0, 0.6729], ["F", "4i", 0.4538, 0, 0.2114]], "relaxed_in": "r²SCAN", "starting_structure": "a calculated one from the Alexandria database"}, "ground_state": {"method": "r²SCAN", "program": "dft", "energy_above_hull_meV_per_atom": 60, "magnetic_order": "none"}, "notes_on_the_results": {"notes": ["The bands have a gap of 4.23 eV, against a gap of 4.28 eV without spin–orbit coupling.", "Within 0.3 eV of their top, the valence bands have maxima at the zone-boundary point k = (0.5, 0.5, 0) (one valley). Here k is in the reciprocal axes of the conventional cell. Valleys with a barrier of under 15 meV between them count as one.", "The values without an axis are for grains of all orientations side by side. In so low a symmetry the axes are the conductivity's principal ones, which are found anew at each doping and temperature. It can conduct under 5% as well along the third as it does at best, so the coefficient there is of little use."]}, "run_times": {"this_property": ["r²SCAN+SOC single point with band energies, 2 runs (11 atoms, 64 k-points): 23 s (bands at 86 k-points) and 27 s (bands at 128 k-points) on 16 vCPUs (Intel Xeon).", "BoltzTraP2, band interpolation and Boltzmann transport (11 atoms, 3 bands, 174 irreducible k-points): 4 s on 4 vCPUs (AMD EPYC).", "BoltzTraP2, band interpolation and search for valleys (11 atoms, 3 bands, 174 irreducible k-points): 3 s on 4 vCPUs (AMD EPYC).", "Together these used 14 vCPU-minutes."]}}